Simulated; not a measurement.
{"formula": "Sr5CaMg", "space_group": "P4/mmm", "property": "plasma frequency and Fermi velocity", "method": {"name": "r²SCAN", "program": "The DFT code and BoltzTraP2 26.3.1", "known_error": "In our tests on 28 metals, its plasma frequencies missed the measured ones by 13% in the median and were mostly too high, most of all in the magnets Fe and FeSn, at 1.7 and 2.6 times the measured."}, "notes": ["BoltzTraP2 interpolated the bands from 510 irreducible k-points. The sums over the Fermi surface are at 300 K, without spin–orbit coupling. The plasma frequency is Drude's, unscreened. All electrons are taken to have one mean free path λ, which isn't calculated. Correlations that make electrons heavier are left out.", "These are the figures of the magnetic order that is given, and can change much with that order."], "caution": "The crystal's structure or ground state is in some doubt; see the notes after the results.", "values": {"plasma_frequency_eV": 1.53, "rms_fermi_velocity_1e5_m_per_s": 2.49, "resistivity_times_mean_free_path_1e-16_ohm_m2": 60.1, "lowest_plasma_frequency_eV": 0.85, "highest_plasma_frequency_eV": 1.77, "resistivity_times_mean_free_path_along_best_axis_1e-16_ohm_m2": 45.8, "resistivity_times_mean_free_path_along_worst_axis_1e-16_ohm_m2": 159}, "structure": {"cell": {"a": 5.836, "c": 10.519}, "sites": [["Sr", "1a", 0, 0, 0], ["Sr", "4i", 0, 0.5, 0.2999], ["Ca", "1c", 0.5, 0.5, 0], ["Mg", "1b", 0, 0, 0.5]], "relaxed_in": "r²SCAN", "starting_structure": "a calculated one from the Alexandria database"}, "ground_state": {"method": "r²SCAN", "program": "dft", "energy_above_hull_meV_per_atom": 97, "magnetic_order": "antiferromagnetic"}, "notes_on_the_results": {"notes": ["The plasma frequency is 1.77 eV in the ab plane and 0.85 along c, with a root mean square of 1.53. On their own k-mesh, these sums have 0.73 states per eV and atom at the Fermi level.", "The resistivity times λ is 45.8 × 10⁻¹⁶ Ω m² in the ab plane and 159 along c, with a harmonic mean of 60.1.", "The remaining notes are on the crystal's structure and ground state.", "DFT often gives a metal weak moments that the real one lacks, so this one's may not be real."]}, "run_times": {"this_property": ["r²SCAN single point with band energies, 9 runs (14 atoms, 144 k-points, spin-polarised): from 26 s (bands at 44 k-points) to 5.5 min (bands at 320 k-points) on 16 vCPUs, summing to 20 min.", "BoltzTraP2, band interpolation and Boltzmann transport, 5 runs (14 atoms): from 5 s (30 bands, 24 irreducible k-points) to 10 s (32 bands, 510 irreducible k-points) on 4 vCPUs (AMD EPYC), summing to 30 s.", "Together these used 5.3 vCPU-hours."]}}